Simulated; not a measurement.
{"formula": "PtSe2", "space_group": "R-3m", "property": "infrared spectrum", "method": {"name": "r²SCAN+rVV10, from the harmonic vibrations at Γ and the Born charges, with the response to a field in r²SCAN", "program": "our DFT code", "known_error": "In our tests of r²SCAN on 200 measured infrared and Raman lines of 41 crystals, half of the frequencies were within 1.6% and nine in ten within 7%, soft ones worst, but no intensity was compared with a measurement."}, "notes": ["By symmetry, the optical modes are 3A1g + 3Eg, seen in Raman spectra alone; and 2A2u + 2Eu, seen in infrared spectra alone.", "The lines are at their harmonic, transverse frequencies. Stability away from Γ wasn't calculated. Intensities are areas, averaged over directions and for a mole of the formula as it's written. A relative one has the largest as 100, and is null where symmetry forbids the line. Brackets give the direction of the field that is absorbed. Only the main shares of the kinetic energy are given. A line with no motion named may still stretch bonds.", "The values leave out spin–orbit coupling."], "caution": "Some of these results are doubtful; see the notes after them.", "structure": {"cell": {"a": 3.708, "c": 33.216}, "sites": [["Pt", "6c", 0, 0, 0.0804], ["Se", "6c", 0, 0, 0.2132], ["Se", "6c", 0, 0, 0.3745]], "relaxed_in": "r²SCAN+rVV10", "starting_structure": "a calculated one from the Open Quantum Materials Database"}, "values": {"infrared_active_lines": 4, "strongest_line_cm-1": null}, "ground_state": {"method": "r²SCAN+rVV10", "program": "our DFT code", "energy_above_hull_meV_per_atom": 5, "magnetic_order": "none"}, "repeats": [{"of": "the infrared spectrum", "report": ["Where the record gives no value, any figure that this repeat has for it isn't a value either.", "The force constants were calculated again, by displacements in VASP with r²SCAN+rVV10, on the first calculation's structure, with no atom relaxed again. The highest mode lies at 235 cm⁻¹. The line at 219 cm⁻¹ moves to 219. The strengths weren't repeated, so the choice of the strongest line is the first calculation's. In r²SCAN+rVV10 the least direct gap is only 0.69 eV, and under 1 eV VASP's response needs more k-points than we give it time for.", "A value that rests on strengths which weren't repeated (here the strength of the strongest infrared line; the strength per volume of all the infrared lines; the share of the strongest infrared line in the strength of all) isn't checked by this."], "run_times": {"this_calculation": ["Our DFT code, r²SCAN+rVV10 finite-difference Γ-point phonons with their ground state (6 atoms, 1,250 k-points): 76 s on 16 vCPUs (AMD EPYC)."]}}], "notes_on_the_results": {"notes": ["In r²SCAN+rVV10 the gap is only 0.18 eV, under the 0.3 eV that we ask of an infrared spectrum. So the spectrum's numbers are only as calculated, and none but the number of lines counts as a value.", "The Born charges, as means over directions and each element's atoms, are 1.84 for Pt and −0.92 for Se.", "The remaining notes are on the crystal's structure and ground state.", "The crystal lies 5 meV per atom above another structure of this formula, a measured one (COD 1539198) in space group P-3m1.", "In r²SCAN+rVV10, a gap as narrow as this crystal's is often half the real one, or less."]}, "run_times": {"this_property": ["Our DFT code, r²SCAN+rVV10 finite-difference Γ-point phonons with their ground state (6 atoms, 432 k-points): 36 s on 16 vCPUs (AMD EPYC).", "Our DFT code, r²SCAN DFPT permittivity and Born charges with their ground state (6 atoms, 432 k-points, 432-point k-mesh for the density and further k-points of its own for the field's response): 47 s on 16 vCPUs (AMD EPYC).", "Together these used 22 vCPU-minutes."]}}